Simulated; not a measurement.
{"material": "amorphous SiO₂/largely crystalline HfO₂ with an oxide layer of 75% In and 25% Sr", "family": "dipole layers between amorphous silica and largely crystalline hafnia", "design": {"dopant": "In", "codopant": "Sr", "share": 25}, "added_cations_1e14_per_cm2": {"In": 5.44, "Sr": 1.81}, "method": "Learned potentials made this structure. NEP89 quenched the two films, and PET-MAD relaxed them, and then, with every mass set to 25 u, melted the middle of the stack at 5000 K, held it at 3200 K for 4.5 ps, cooled it to 1400 K in 9 ps and then to 100 K, and relaxed it. r²SCAN at 500 eV (PAW, Γ point, dipole correction) then relaxed it for up to 12 steps, towards 0.12 eV/Å. Atoms tagged 0 stayed where the potentials put them, and those tagged 2 moved as one body. The undoped stacks' and crystalline oxides' values were calculated beforehand in the DFT code, with the same PAW files. A threshold shift is the vacuum step of a blank, which is the same stack with a layer of HfO₂, less this stack's.", "check_against_measurements": "This method missed its check: for six elements, differences between mean shifts were 0.32 V off, where 0.25 was allowed and predicting no change gives 0.44. That supports a large change's direction, and not its size. The other quantities are unchecked. No measured shift was compared for In. Measured with Sr alone, in other stacks: the most negative of five caps of unknown dose (Kirsch et al., Applied Physics Letters, 2008), whose shifts were 0.25 to 0.6 V in size (Sivasubramani et al., VLSI Symposium 2007).", "limits": "There is no silicon channel, gate metal or fixed charge, and the layer was put at the interface by hand. The potentials have no explicit long-range electrostatics. PET-MAD's energies favour large dipoles more than r²SCAN's do, so it probably exaggerates differences between layers. The slab's free faces can set its gap. The melt's height is fixed by an assumed volume for each oxide, which the added thickness mostly repeats.", "note": "This is one small glass. Its step scatters from glass to glass by 0.6 to 1.2 V, depending on the layer, so only the mean of many is a prediction. A state's shares are as the DFT code divides it among the atoms, and another division would give other shares.", "zero_of_the_shifts": "The blank only adds HfO₂ to HfO₂, which should shift nothing, yet its vacuum step lies 0.26 ± 0.05 V from that of the stack with no layer, for an unknown cause. So the zero of these shifts is unsure by about that much, and those from the blank were mostly more negative than the measured ones.", "threshold_shift_of_all_cells_V": {"mean": -0.549, "standard_error": 0.076, "cells": 127, "mean_from_the_stack_with_no_layer": -0.278}, "r2SCAN": {"vacuum_step_hafnia_less_silica_eV": -1.785, "slab_gap_eV": 2.61, "highest_filled_state_shares": {"Si": 0.05, "O": 0.94, "Hf": 0.0, "In": 0.0, "Sr": 0.01}, "lowest_empty_state_shares": {"Si": 0.02, "O": 0.55, "Hf": 0.07, "In": 0.36, "Sr": 0.01}, "threshold_shift_V": 0.381, "largest_force_left_eV_per_angstrom": 0.171, "dopants": {"In": {"effective_coordination_number": 4.58, "oxygen_bond_angstrom": 2.122, "share_of_its_oxygens_on_Si": 0.18, "share_of_its_oxygens_on_Hf": 0.73}, "Sr": {"effective_coordination_number": 5.41, "oxygen_bond_angstrom": 2.575, "share_of_its_oxygens_on_Si": 0.31, "share_of_its_oxygens_on_Hf": 0.54}}, "Si_O_Si_bridges": 45, "oxygens_on_one_Si": 6, "O_O_bonds": 0}, "structure_from_the_learned_potentials": {"cell_angstrom": [10.5, 10.5, 29.0], "elements": "Si O Si O O Si Si O Si O O O O Si O Si O O O O Si O Si O O Si Si Si O O O O Si O O Si O O O Si O O O Si O Si O O O O O O O Si Si O O O O O O O Si Si Si O Si O O Si O O O Hf O O O Hf Hf O Hf O O O O O O O O O O Hf O O O Hf O O O Hf O O O O O Hf O O O Hf O Hf O Hf Hf O Hf O O O O O Hf Hf O Hf Hf O O O Hf O Hf Hf O O Hf O O O Hf O Hf Hf O O In In O O In O Sr Sr O O O In O In O O In", "tags": "0000110001101111111110100001111010101101010011010100110011100000000011001221112122121221222111111121221122212212212212111222111122122112212221111111111111111111111", "positions_angstrom": [[4.75, 7.036, 8.814], [2.42, 5.132, 6.068], [0.911, 1.338, 6.333], [9.968, 1.146, 5.564], [8.093, 9.423, 11.123], [7.527, 5.837, 9.519], [4.015, 5.354, 6.446], [6.361, 6.863, 9.024], [9.177, 10.267, 5.997], [10.224, 8.416, 9.8], [5.609, 0.527, 12.187], [8.077, 5.046, 8.166], [0.602, 5.921, 13.151], [4.331, 0.62, 11.288], [7.171, 4.738, 10.708], [0.939, 7.566, 12.847], [2.86, 4.262, 10.458], [7.438, 6.126, 13.086], [4.572, 0.812, 9.662], [2.202, 8.762, 9.435], [1.61, 4.726, 9.559], [4.184, 5.686, 8.054], [3.025, 8.393, 10.763], [8.884, 2.545, 8.278], [4.571, 6.675, 5.657], [6.017, 2.934, 6.42], [1.333, 4.062, 6.661], [8.212, 0.609, 10.994], [2.023, 7.47, 11.651], [6.735, 3.593, 13.118], [3.481, 9.718, 11.52], [9.097, 10.41, 7.637], [0.268, 4.558, 12.221], [2.568, 8.235, 5.677], [3.288, 1.851, 11.663], [8.727, 3.839, 7.305], [9.959, 8.068, 12.355], [7.103, 1.142, 9.902], [7.56, 3.459, 6.216], [7.633, 4.762, 12.274], [10.188, 4.301, 6.668], [4.128, 4.195, 12.633], [1.618, 2.688, 5.827], [0.97, 7.788, 9.029], [1.438, 6.262, 9.117], [9.137, 8.189, 10.946], [4.386, 8.223, 7.753], [1.5, 3.541, 12.61], [6.209, 0.022, 7.672], [9.608, 0.848, 10.112], [0.701, 8.116, 7.495], [10.209, 9.089, 5.476], [0.318, 4.599, 10.587], [2.956, 3.403, 11.827], [6.171, 10.5, 6.042], [0.667, 1.459, 7.932], [8.497, 6.791, 10.421], [5.276, 4.854, 14.91], [4.212, 7.388, 10.287], [5.818, 1.536, 5.581], [7.659, 10.104, 5.467], [1.819, 3.884, 8.183], [4.148, 8.184, 6.131], [5.887, 1.155, 8.782], [1.2, 8.951, 6.191], [4.926, 4.071, 6.028], [9.696, 1.158, 8.523], [5.078, 9.391, 5.541], [9.188, 4.182, 12.532], [5.182, 3.706, 13.751], [1.77, 10.483, 6.202], [5.759, 2.565, 7.991], [4.078, 7.567, 19.585], [4.162, 2.304, 23.109], [0.162, 9.308, 21.521], [6.561, 4.04, 19.764], [4.028, 0.473, 19.541], [5.274, 9.31, 19.352], [6.828, 7.554, 22.006], [7.41, 0.965, 15.566], [4.165, 5.803, 23.108], [3.019, 0.555, 23.531], [9.024, 5.734, 17.796], [5.461, 7.553, 23.478], [4.024, 3.998, 19.595], [0.164, 5.806, 21.52], [5.413, 9.307, 21.522], [9.253, 4.046, 19.618], [0.21, 4.054, 23.475], [7.938, 2.304, 21.717], [7.941, 5.805, 21.715], [2.542, 4.013, 18.189], [6.567, 7.489, 19.808], [2.292, 0.44, 15.998], [3.791, 2.193, 17.688], [5.18, 5.775, 19.382], [1.299, 0.614, 19.857], [1.238, 9.276, 17.99], [8.269, 4.054, 23.528], [10.329, 5.793, 19.421], [5.41, 2.306, 21.522], [3.021, 7.555, 23.53], [2.222, 7.367, 16.264], [1.255, 7.505, 19.915], [0.159, 2.303, 21.518], [9.414, 2.303, 23.105], [3.018, 4.055, 23.533], [4.475, 7.558, 14.83], [5.46, 4.053, 23.478], [9.417, 9.303, 23.109], [6.521, 0.616, 19.845], [9.414, 5.803, 23.106], [0.212, 0.555, 23.478], [7.835, 4.041, 17.992], [1.577, 4.055, 22.005], [2.691, 9.305, 21.718], [3.151, 8.992, 15.327], [5.413, 5.804, 21.521], [2.308, 4.19, 16.022], [7.895, 7.568, 15.947], [1.284, 3.979, 19.852], [8.271, 0.556, 23.533], [4.164, 9.305, 23.107], [6.827, 0.554, 22.007], [6.446, 5.799, 17.759], [10.487, 9.332, 19.5], [7.691, 7.439, 17.935], [6.347, 2.369, 17.706], [2.688, 2.305, 21.72], [2.692, 5.803, 21.718], [2.53, 0.476, 18.122], [5.461, 0.556, 23.48], [1.577, 0.554, 22.003], [2.509, 7.537, 18.253], [6.771, 9.321, 17.914], [7.939, 9.305, 21.725], [1.579, 7.554, 22.004], [3.746, 9.237, 17.658], [8.27, 7.552, 23.532], [0.212, 7.556, 23.477], [6.827, 4.054, 22.004], [9.286, 7.76, 19.178], [5.167, 2.25, 19.404], [10.351, 2.299, 19.34], [1.21, 5.709, 18.01], [8.338, 1.148, 12.516], [3.598, 5.864, 15.628], [5.266, 1.433, 16.045], [4.789, 10.144, 15.212], [1.256, 2.301, 17.832], [8.421, 2.395, 14.347], [4.582, 2.417, 14.44], [6.675, 9.674, 13.75], [10.452, 5.391, 15.75], [9.028, 2.431, 17.744], [7.998, 4.202, 15.812], [3.756, 5.756, 17.808], [7.015, 5.949, 15.12], [1.588, 8.457, 13.997], [1.547, 2.26, 15.522], [10.332, 2.997, 14.834], [9.315, 0.391, 19.177], [7.771, 0.706, 17.77]]}, "structure_after_r2SCAN": {"cell_angstrom": [10.5, 10.5, 29.0], "elements": "Si O Si O O Si Si O Si O O O O Si O Si O O O O Si O Si O O Si Si Si O O O O Si O O Si O O O Si O O O Si O Si O O O O O O O Si Si O O O O O O O Si Si Si O Si O O Si O O O Hf O O O Hf Hf O Hf O O O O O O O O O O Hf O O O Hf O O O Hf O O O O O Hf O O O Hf O Hf O Hf Hf O Hf O O O O O Hf Hf O Hf Hf O O O Hf O Hf Hf O O Hf O O O Hf O Hf Hf O O In In O O In O Sr Sr O O O In O In O O In", "tags": "0000110001101111111110100001111010101101010011010100110011100000000011001221112122121221222111111121221122212212212212111222111122122112212221111111111111111111111", "positions_angstrom": [[4.75, 7.036, 8.814], [2.42, 5.132, 6.068], [0.911, 1.338, 6.333], [9.968, 1.146, 5.564], [8.031, 9.306, 10.993], [7.47, 5.773, 9.498], [4.015, 5.354, 6.446], [6.361, 6.863, 9.024], [9.177, 10.267, 5.997], [10.184, 8.343, 9.774], [5.597, 0.372, 12.036], [8.077, 5.046, 8.166], [0.45, 5.704, 12.936], [4.274, 0.526, 11.215], [7.0, 4.627, 10.578], [0.828, 7.338, 12.734], [2.737, 4.256, 10.521], [7.084, 5.836, 13.008], [4.548, 0.757, 9.605], [2.184, 8.772, 9.429], [1.548, 4.716, 9.532], [4.184, 5.686, 8.054], [2.97, 8.333, 10.753], [8.884, 2.545, 8.278], [4.571, 6.675, 5.657], [6.017, 2.934, 6.42], [1.333, 4.062, 6.661], [8.18, 0.496, 10.92], [1.926, 7.364, 11.542], [6.453, 3.281, 12.845], [3.405, 9.648, 11.533], [9.097, 10.41, 7.637], [0.033, 4.366, 12.017], [2.568, 8.235, 5.677], [3.212, 1.759, 11.547], [8.727, 3.839, 7.305], [9.869, 7.956, 12.315], [7.101, 1.134, 9.878], [7.56, 3.459, 6.216], [7.373, 4.515, 12.161], [10.188, 4.301, 6.668], [3.782, 3.974, 12.826], [1.618, 2.688, 5.827], [0.97, 7.788, 9.029], [1.426, 6.257, 9.116], [9.086, 8.076, 10.885], [4.386, 8.223, 7.753], [1.208, 3.289, 12.42], [6.209, 0.022, 7.672], [9.596, 0.791, 10.1], [0.701, 8.116, 7.495], [10.209, 9.089, 5.476], [0.162, 4.494, 10.401], [2.732, 3.257, 11.792], [6.171, 10.5, 6.042], [0.667, 1.459, 7.932], [8.462, 6.654, 10.446], [5.106, 4.058, 14.996], [4.191, 7.364, 10.29], [5.818, 1.536, 5.581], [7.659, 10.104, 5.467], [1.819, 3.884, 8.183], [4.148, 8.184, 6.131], [5.887, 1.155, 8.782], [1.2, 8.951, 6.191], [4.926, 4.071, 6.028], [9.696, 1.158, 8.523], [5.078, 9.391, 5.541], [8.97, 4.03, 12.373], [4.988, 3.195, 13.625], [1.77, 10.483, 6.202], [5.759, 2.565, 7.991], [3.783, 6.854, 19.255], [3.855, 1.566, 22.797], [-0.146, 8.57, 21.208], [6.265, 3.326, 19.451], [3.742, -0.258, 19.231], [4.994, 8.584, 19.05], [6.521, 6.816, 21.694], [7.169, 0.367, 15.3], [3.857, 5.064, 22.796], [2.712, -0.184, 23.218], [8.746, 5.03, 17.576], [5.154, 6.814, 23.166], [3.729, 3.269, 19.32], [-0.143, 5.068, 21.208], [5.105, 8.568, 21.21], [8.962, 3.298, 19.322], [-0.098, 3.316, 23.163], [7.631, 1.566, 21.405], [7.633, 5.066, 21.403], [2.272, 3.286, 17.888], [6.266, 6.782, 19.537], [2.187, -0.204, 15.722], [3.527, 1.493, 17.415], [4.89, 5.053, 19.077], [1.006, -0.124, 19.551], [1.004, 8.541, 17.662], [7.961, 3.316, 23.216], [10.066, 5.044, 19.13], [5.102, 1.567, 21.21], [2.713, 6.817, 23.218], [2.024, 6.617, 15.913], [0.989, 6.772, 19.598], [-0.148, 1.565, 21.206], [9.106, 1.565, 22.793], [2.71, 3.317, 23.221], [4.493, 6.754, 14.836], [5.152, 3.315, 23.166], [9.109, 8.565, 22.796], [6.238, -0.106, 19.533], [9.106, 5.065, 22.793], [-0.095, -0.183, 23.165], [7.553, 3.349, 17.68], [1.27, 3.316, 21.692], [2.383, 8.567, 21.406], [3.142, 8.337, 15.186], [5.105, 5.066, 21.209], [2.075, 3.439, 15.757], [7.85, 6.918, 15.789], [0.982, 3.25, 19.528], [7.963, -0.182, 23.221], [3.857, 8.566, 22.795], [6.52, -0.184, 21.695], [6.175, 5.146, 17.478], [10.241, 8.606, 19.182], [7.459, 6.75, 17.72], [6.068, 1.672, 17.408], [2.38, 1.567, 21.408], [2.384, 5.065, 21.406], [2.257, -0.232, 17.832], [5.153, -0.182, 23.168], [1.269, -0.185, 21.691], [2.225, 6.774, 17.924], [6.472, 8.601, 17.623], [7.632, 8.566, 21.412], [1.272, 6.816, 21.692], [3.506, 8.519, 17.321], [7.963, 6.813, 23.22], [-0.096, 6.817, 23.164], [6.519, 3.316, 21.692], [9.024, 7.041, 18.967], [4.891, 1.542, 19.099], [10.048, 1.569, 19.013], [0.926, 5.001, 17.686], [8.278, 0.915, 12.466], [3.312, 5.08, 15.315], [4.989, 0.811, 15.721], [4.712, 9.474, 14.863], [0.974, 1.541, 17.522], [8.16, 1.97, 14.294], [4.421, 1.79, 14.072], [6.65, 9.299, 13.38], [10.073, 4.876, 15.464], [8.738, 1.729, 17.421], [7.715, 3.682, 15.548], [3.471, 5.008, 17.539], [6.466, 5.636, 14.986], [1.533, 8.124, 13.912], [1.257, 1.553, 15.25], [10.108, 2.459, 14.658], [9.053, -0.363, 18.79], [7.482, -0.017, 17.435]]}, "run_times": ["melt and quench of 2 cells with the learned potential PET-MAD, 64 runs (163 atoms): 2,027 to 4,912 s each on 4 vCPUs (AMD EPYC, Intel Xeon).", "r²SCAN relaxation, 127 runs (163 atoms): 136 to 1,043 s each on 16 vCPUs (AMD EPYC, Intel Xeon).", "HSE06 single point, 4 runs (163 atoms): 420 to 833 s each on 16 vCPUs (AMD EPYC, Intel Xeon)."]}